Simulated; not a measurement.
{"formula": "KTaB2O6", "space_group": "Pmn2_1", "property": "spin–orbit splittings at the band edges", "method": {"name": "r²SCAN with spin–orbit coupling", "program": "dft", "known_error": "In our tests on 11 semiconductors with no atom heavier than tellurium, r²SCAN's split-off energies were typically 5% under the measured ones (in Carrier and Wei, arXiv:cond-mat/0403409), while its gaps are usually too narrow, and its spin splittings have had only one test against measurement (Sakano et al., arXiv:1205.3005)."}, "notes": ["The bands, and so the gap, were made self-consistent with spin–orbit coupling, with no atom moved.", "Coordinates of k are in the reciprocal axes of the conventional cell.", "The remaining notes are on the crystal's structure and ground state.", "In a wide-gap oxide of Ti, V, Nb, Ta, Mo or W, the gap in r²SCAN is typically 0 to 15% below the measured edge of absorption, by our tests."], "values": {"r²SCAN_gap_without_the_coupling_eV": 4.25, "r²SCAN_gap_with_the_coupling_eV": 4.17, "valence_top_at": "zone-boundary point k = (0, 0.5, 0)", "conduction_bottom_at": "near k = (0.08, 0, 0)", "valence_spin_splitting_meV": 0, "valence_spin_splitting_coefficient_α_eV_Å": 0.06, "conduction_spin_splitting_meV": 41, "conduction_spin_splitting_coefficient_α_eV_Å": 0.29}, "structure": {"cell": {"a": 7.429, "b": 3.91, "c": 9.285}, "sites": [["K", "2a", 0, 0.0279, 0], ["Ta", "2a", 0, 0.3125, 0.3923], ["B", "4b", 0.1661, 0.5156, 0.6808], ["O", "2a", 0, 0.5433, 0.7513], ["O", "2a", 0, 0.8414, 0.3929], ["O", "4b", 0.1833, 0.3617, 0.5509], ["O", "4b", 0.191, 0.3407, 0.2478]], "relaxed_in": "r²SCAN", "starting_structure": "a calculated one from the Materials Project"}, "ground_state": {"method": "r²SCAN", "program": "dft", "energy_above_hull_meV_per_atom": 13, "magnetic_order": "none"}, "notes_on_the_results": {"notes": ["Without the coupling, the valence edge at the zone-boundary point k = (0, 0.5, 0) has three levels within 262 meV. With it, the second pair of levels there lies 42 meV lower than the first, and the third 277 meV lower. The closest fit to one threefold level has a split-off energy of 62 meV. That doesn't count as a value, since unrelated levels can fit an energy so far under their spread by chance.", "Without the coupling, the conduction edge isn't a threefold level that lies clear of the other bands, so it gets no split-off energy.", "Spins at the valence edge: the band's two branches lie within 1 meV of each other. Near the zone-boundary point k = (0, 0.5, 0) they part by 2αk, with a linear coefficient α of 0.06 eV Å along [1 0 0] and next to nothing across it. The spins keep mostly to one axis, along [0 1 0]. Their component along it makes up 100% of their squared length, with each direction of k weighted by its splitting squared. Rashba's pattern makes up 48% of the spins' squared length, with the same weights.", "Spins at the conduction edge: the band's two branches lie 41 meV apart. The edge lies 0.070 Å⁻¹ from Γ, where time reversal makes them meet, and 13 meV lower than the band there. Near Γ they part by 2αk, with a linear coefficient α of 0.29 eV Å along [1 0 0] and next to nothing across it. The spins keep mostly to one axis, along [0 1 0]. Their component along it makes up 100% of their squared length, with each direction of k weighted by its splitting squared. Rashba's pattern makes up 47% of the spins' squared length, with the same weights."]}, "run_times": {"this_property": ["r²SCAN+SOC single point with band energies (20 atoms, 40 k-points, with a search for the band edges over many further k-points): 66 s on 16 vCPUs (AMD EPYC)."]}}